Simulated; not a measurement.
{"formula": "Rb2Ag2NpSe4", "space_group": "C2/m", "property": "refractive index and optical absorption", "method": {"name": "r²SCAN+rVV10 by independent particles, moved to HSE06's gap, without excitons, local fields, phonons or spin–orbit coupling", "program": "dft", "known_error": "We have no test on magnets, and in our tests on 54 other crystals with direct gaps over 1.2 eV, it missed the refractive index measured below the gap by 3% on average."}, "notes": ["In a magnet one shift for all transitions is crude, and those within an ion's own shell, which colour many such crystals, are missing. With Np, spin–orbit coupling could lower the edge by anything from almost nothing to about 1.2 eV, and no value from this spectrum is corrected for that. If p, d or f levels of Np form a band edge, spin–orbit coupling mixes them, which can brighten a weak or forbidden transition, though not one that parity forbids, and can shrink the spread between polarisations. r²SCAN+rVV10 misplaces the f levels of Np, so the transitions from or to them are unreliable.", "Spin–orbit coupling, which is left out, splits a partly filled f shell, and may change the gap and this spectrum markedly.", "The onsets share the error of HSE06's gap. We have no test on such magnets, and in our tests on four magnetic dioxides of actinides HSE06 missed the measured gap by 0.3 eV on average.", "The remaining notes are on the crystal's structure and ground state.", "A partly filled 5f shell has several states in r²SCAN, and a calculation can end in one that is up to 0.1 eV per atom above the lowest, with another gap and another ranking of the magnetic orders.", "The ground state's moments on neptunium are the spins alone, without the orbital moments that spin–orbit coupling brings. The real moments on neptunium, and their order, may be quite different, or they may vanish.", "r²SCAN puts the filled 5f levels of neptunium too high and the empty ones too low, so the real gap may be much wider than r²SCAN's.", "r²SCAN+rVV10 can choose the wrong magnetic order, or give one to a crystal that really has none."], "caution": "Some of these results are doubtful; see the notes after them.", "structure": {"cell": {"a": 15.424, "b": 4.244, "c": 8.103, "beta": 109.83}, "sites": [["Rb", "4i", 0.1344, 0, 0.5702], ["Ag", "4i", 0.3176, 0, 0.0171], ["Np", "2a", 0, 0, 0], ["Se", "4i", 0.1919, 0, 0.192], ["Se", "4i", 0.4888, 0, 0.2341]], "relaxed_in": "r²SCAN+rVV10", "starting_structure": "a calculated one from the Alexandria database"}, "values": {"refractive_index_at_long_wavelengths": 2.48, "electronic_permittivity": 6.14, "refractive_index_at_589_nm": 2.81, "refractive_index_at_589_nm_by_polarisation": {"nearly perpendicular to the ab plane": 2.51, "at 9° from b": 2.85, "at 9° from a": 3.05}, "birefringence_at_long_wavelengths": 0.284, "birefringence_at_589_nm": 0.531, "abbe_number": null, "onset_of_direct_absorption_at_1_per_μm_eV": 1.7, "onset_above_band_gap_eV": 0.3, "onset_of_direct_absorption_at_10_per_μm_eV": 2.31, "direct_absorption_at_589_nm_per_μm": 4.6, "efficiency_of_an_ideal_solar_cell_0.5_μm_thick_by_direct_absorption_percent": 23.8}, "ground_state": {"method": "r²SCAN+rVV10", "program": "dft", "energy_above_hull_meV_per_atom": 0, "magnetic_order": "antiferromagnetic"}, "notes_on_the_results": {"notes": ["Every transition is moved up by 0.73 eV, which makes the least direct gap 1.55 eV, as in HSE06. The band gap in HSE06 is 1.40 eV, and without phonons nothing is absorbed between the two.", "The transition across r²SCAN+rVV10's least direct gap is forbidden or nearly so: its Kane energy 2|p|²/m is under 0.01 eV. The first transition at that point whose mean Kane energy is 1 eV or more lies 2.15 eV higher.", "Some polarisation reaches 1 per μm at 1.60 eV, and at 1.99 eV all of them do, a spread of 0.40 eV. The first polarisation lies at 11° from b and the last at 8° from c, 84° apart.", "Up to 9 eV, the mean ε₂, smoothed by 0.1 eV, has peaks of 2.3 at 2.4 eV, 5.8 at 4.3 eV, 5.7 at 5.7 eV and 5.9 at 6.7 eV.", "Light of 589 nm lies above the direct gap, so the index there is the real part of a complex one, which we haven't tested and which can change fast with the wavelength. The mean index rises by 0.0187 from 656 to 486 nm, for an Abbe number of 96.9, which doesn't count, since the crystal absorbs at or near those wavelengths.", "Sunlight (AM1.5G) offers 33.0 mA/cm² above the band gap of 1.40 eV, of which a film 500 nm thick on a mirror, with no reflection at its front, absorbs 23.6 by direct transitions. With only the radiative loss of a perfect absorber with that gap, a film's efficiency would be 23.8%."]}, "run_times": {"this_property": ["HSE06 single point with band energies, 2 runs (18 atoms, 3×3×3 k-mesh, bands at 8 k-points, spin-polarised): 12 to 42 min each on 32 vCPUs.", "PBEsol+U single point, 2 runs (18 atoms, 8 k-points, spin-polarised): 43 s to 7.2 min each on 4 vCPUs (Intel Xeon).", "PBEsol+U search for the lowest filling of the orbitals (18 atoms, 8 k-points, spin-polarised, light settings): 11 min on 4 vCPUs (Intel Xeon).", "r²SCAN+rVV10 single point with independent-particle optics, with its SCF unconverged (18 atoms, 80 k-points, 113 empty bands, spin-polarised): 6.4 min on 16 vCPUs (Intel Xeon).", "r²SCAN+rVV10 single point with independent-particle optics (18 atoms, 80 k-points, 113 empty bands, k·p interpolation between the k-points, spin-polarised): 26 min on 32 vCPUs (Intel Xeon).", "r²SCAN+rVV10 single point with independent-particle optics (18 atoms, 80 k-points, 1 k-point for the optics, 52 empty bands, spin-polarised): 14 min on 16 vCPUs (Intel Xeon).", "Together these used 49 vCPU-hours."]}}